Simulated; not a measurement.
{"formula": "Li3Mn4PaO12", "space_group": "Im-3", "property": "magnetic ordering temperature, exchange couplings and magnons", "method": {"name": "r²SCAN+U (U = 1.7 eV on Mn) fit to collinear orders' energies, with a classical Monte Carlo", "program": "The DFT code and UppASD 6.0.2", "known_error": "On oxides and fluorides with a U it was mostly too low, and came within a quarter of the measured ordering temperature for 7 of 9 in our first test but only 1 of 11 in a second, where it gave 0.1 to 2 times the measured one, and it was far too high for a ferromagnetic iodide."}, "notes": ["The couplings are from the energies of collinear orders, with the relaxed crystal held. 12 runs were made, in cells of up to 40 atoms. The k-meshes have 30 to 64 points.", "The magnons are from linear spin-wave theory without anisotropy.", "The Curie–Weiss temperature is much rougher than an ordering temperature, and can have the wrong sign where couplings compete.", "A coupling's neighbours are the number of such pairs that an atom of its first site has, on average.", "With the same couplings, quantum spins S would have mean-field and Curie–Weiss temperatures (S + 1)/S times as large as these classical ones.", "With a U the couplings and magnons may still be too strong. Classical spins order too low, which can hide that in the temperature.", "The values leave out spin–orbit coupling.", "The remaining notes are on the crystal's structure and ground state.", "Few compounds of Pa have been made, so a missing competing phase is likelier than usual.", "In our tests on oxides, the gap in r²SCAN with a U missed measured ones by 0.5 eV on average, and was about as often too wide as too narrow.", "r²SCAN+U can choose the wrong magnetic order, or give one to a crystal that really has none."], "values": {"curie_temperature_K": 37, "mean_field_temperature_K": 45, "curie_weiss_temperature_K": 45, "model_keeps_the_order": true, "magnon_bandwidth_meV": 13, "spin_wave_stiffness_meV_Å2": 34, "exchange_stiffness_pJ_per_m": 0.88, "mean_spins_with_what_they_induce_μB": {"Mn": 3.0}, "chief_couplings": [{"pair": "Mn–Mn", "distance_Å": 3.61, "neighbours": 6, "J_meV": 1.49}, {"pair": "Mn–Mn", "distance_Å": 5.1, "neighbours": 6, "J_meV": -0.37}, {"pair": "Mn–Mn", "distance_Å": 6.25, "neighbours": 2, "J_meV": 0.3}, {"pair": "Mn–Mn", "distance_Å": 7.22, "neighbours": 6, "J_meV": 0.72}]}, "structure": {"cell": {"a": 7.215}, "sites": [["Li", "6b", 0, 0.5, 0.5], ["Mn", "8c", 0.25, 0.25, 0.25], ["Pa", "2a", 0, 0, 0], ["O", "24g", 0, 0.1814, 0.2873]], "relaxed_in": "r²SCAN+U (U = 1.7 eV on Mn)", "starting_structure": "a calculated one from the Alexandria database"}, "ground_state": {"method": "r²SCAN+U", "program": "dft", "energy_above_hull_meV_per_atom": 91, "magnetic_order": "ferromagnetic"}, "notes_on_the_results": {"notes": ["They are fitted to E = −Σ J e·e over pairs of unit vectors, so a positive J favours parallel spins. There are 6 couplings, out to 7.2 Å, which take in those of longer bonds. Of the couplings, 2 are too small to tell from none, and taken as none. The fit misses the energies by 0.08 meV per spin, where those energies span 9.6 meV per spin.", "All of one atom's couplings add up to: Mn +11.7 meV.", "In the model this order is stable against every small turn, so no spiral, canting or other order lies lower."]}, "run_times": {"this_property": ["r²SCAN+U single point, 8 runs (40 atoms, spin-polarised): from 12 s (32 k-points) to 94 s (30 k-points) on 16 vCPUs, summing to 8.6 min.", "r²SCAN+U single point, 4 runs (spin-polarised): from 31 s (20 atoms, 4×4×4 k-mesh) to 88 s (40 atoms, 32 k-points) on 4 vCPUs (Intel Xeon), summing to 4.2 min.", "UppASD, classical Heisenberg Monte Carlo temperature scan with the model's ground state and spin waves (4 spins and 40 couplings per cell, supercells of some thousands of spins): 16 s on 16 vCPUs (AMD EPYC).", "Together these used 2.6 vCPU-hours."]}}